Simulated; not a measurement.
{"material": "amorphous Zr₀.₈Mg₀.₂O₁.₅₄N₀.₁₇ on GaN", "family": "amorphous insulators on GaN and silicon carbide", "design": {"channel": "GaN", "host": "Zr", "guest": "Mg", "share": 0.2, "nitrogen": 0.1}, "what": "band alignment of amorphous Zr₀.₈Mg₀.₂O₁.₅₄N₀.₁₇ on GaN(0001)", "method": "The line-up is the mean of 10 stacks in r²SCAN, and the insulator's edges are the median of 6 vibrating cells in dielectric-dependent PBE0. All were quenched with the learned potential PET-MAD. The channel's edges are HSE06's, with spin–orbit coupling. The code is our DFT code, but for the channel's lattice and spin–orbit shift and the permittivity, which are VASP's. The interfaces are abrupt, with no interlayer. A stack has a gap if r²SCAN gives it over 0.3 eV at its one k-point. The others are averaged in, and the barriers are unsound if they are the majority. The optical permittivity is from r²SCAN in VASP.", "check_against_measurements": {"summary": "Barriers for holes were compared with 18 photoemission values from three groups, mostly of simple oxides on GaN. A change of insulator within one group's values was 0.63 eV off, against 1.03 eV for predicting no change, but among the metal oxides alone it was hardly better than predicting no change. Barriers for electrons failed the same check (1.6 eV off, no better than no change), and oxynitrides, the interface's own dipole and the other properties are unchecked.", "properties": {"barrier for holes": {"bar": "missed, with an error in a change of 0.63 eV, where 0.5 was allowed and predicting no change gives 1.03", "least_change_taken_as_resolved": "0.65 eV"}}, "failed": {"barrier for electrons": "an error in a change of 1.63 eV, against a bar of 0.50 and 1.60 for predicting no change"}}, "known_limit": "Against 12 measured cases on GaN and SiC, ten of this method's conduction edges were within about 0.8 eV, as often high as low. MgO's was about 3 eV too low, and that of an oxide of Al and Ti 1.5 eV too high. So a change in the barrier for electrons between insulators was no better than predicting none.", "caveats": ["By our own rule, a cell is partly crystallised if its cations' strongest Bragg peak is over half a perfect crystal's. Glassy ones have 0.15 to 0.4 of it, and some lie between.", "The hybrid's gaps of these glasses can miss those of real films by about 2 eV either way. Silica's is 9.9 eV against a measured 8.9 (Afanas'ev and Stesmans, 2000), and MgO's barriers on GaN are 2.3 eV for holes and 0.1 for electrons, against a measured 1.2 and 2.8 (Supardan and colleagues, 2019)."], "against_photoemission": "This very pair wasn't compared. In the check's ZrO₂ on GaN, the insulator's conduction edge over the channel's valence edge is 0.32 eV below one group's measured value, and the barrier for holes is 0.75 eV above one group's measured value. Nitrogen moves the valence edge, and this design may miss by another amount.", "percent_of_stacks_with_a_gap": 100.0, "channel_gap_ev": 3.154, "values": {"electron_barrier_ev": 1.248, "hole_barrier_ev": 0.615, "insulator_gap_ev": 5.017, "density_g_cm3": 4.901, "optical_permittivity": 4.441}, "standard_errors_of_sampling": {"electron_barrier_ev": 0.109, "hole_barrier_ev": 0.115, "insulator_gap_ev": 0.132, "density_g_cm3": 0.029, "optical_permittivity": 0.015}, "partly_crystallised_but_counted_with_the_rest": {"stacks": "0 of 10", "cells_of_the_glass": "0 of 6"}, "definitions": "The barrier for holes is the channel's valence edge less the insulator's, and that for electrons is the insulator's conduction edge less the channel's. By our own rule, the glass's valence edge passes over one filled level for every 20 anions, which in oxides usually puts it 0.2 to 0.7 eV under the highest, and with nitrogen can put it further. Its conduction edge passes over up to as many empty levels that are spread over fewer than ten atoms.", "run_times": ["r²SCAN and HSE06 on the channel's crystal in our DFT code (4 atoms): 11 s on 16 vCPUs (Intel Xeon).", "melt, quench and vibrations of the glass with PET-MAD, 6 runs (106 atoms): 839 to 1,718 s each on 4 vCPUs (AMD EPYC, Intel Xeon).", "r²SCAN relaxation of the glass in our DFT code, 6 runs (106 atoms): 170 to 974 s each on 16 vCPUs (AMD EPYC, Intel Xeon).", "levels of the glass in our DFT code, once with HSE06 and twice with dielectric-dependent PBE0, 6 runs (106 atoms): 231 to 317 s each on 16 vCPUs (AMD EPYC).", "melt and quench of the insulator on the channel with PET-MAD, 10 runs (285 atoms): 745 to 1,762 s each on 16 vCPUs (AMD EPYC, Intel Xeon).", "r²SCAN relaxation of the stack in our DFT code, 10 runs (375 atoms): 302 to 993 s each on 16 vCPUs (AMD EPYC, Intel Xeon)."]}